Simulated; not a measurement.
{"formula": "MnGa2O4", "space_group": "I-4", "property": "refractive index and optical absorption", "method": {"name": "r²SCAN+U by independent particles, moved to HSE06's gap, without excitons, local fields, phonons or spin–orbit coupling", "program": "dft", "known_error": "We have no test on magnets, and in our tests on 54 other crystals with direct gaps over 1.2 eV, it missed the refractive index measured below the gap by 3% on average."}, "notes": ["In a magnet one shift for all transitions is crude, and those within an ion's own shell, which colour many such crystals, are missing.", "The onsets share the error of HSE06's gap. In our tests on eight chalcogenides of divalent manganese, HSE06 missed the measured gap by 0.3 eV on average, and was about 1 eV too narrow in the one oxide.", "The remaining notes are on the crystal's structure and ground state.", "In our tests on oxides of divalent Mn or Ni, the gap in r²SCAN with a U was mostly too narrow, by up to 1.8 eV.", "r²SCAN+U can choose the wrong magnetic order, or give one to a crystal that really has none."], "caution": "Some of these results are doubtful; see the notes after them.", "structure": {"cell": {"a": 4.754, "c": 8.41}, "sites": [["Mn", "2a", 0, 0, 0], ["Ga", "2b", 0, 0, 0.5], ["Ga", "2c", 0, 0.5, 0.25], ["O", "8g", 0.1971, 0.2638, 0.3826]], "relaxed_in": "r²SCAN+U (U = 1.7 eV on Mn)", "starting_structure": "a calculated one from the Open Quantum Materials Database"}, "values": {"refractive_index_at_long_wavelengths": 1.78, "electronic_permittivity": 3.16, "refractive_index_at_589_nm": 1.82, "refractive_index_at_589_nm_by_polarisation": {"across c": 1.82, "along c": 1.81}, "birefringence_at_long_wavelengths": 0.014, "birefringence_at_589_nm": 0.012, "abbe_number": 25, "onset_of_direct_absorption_at_1_per_μm_eV": 3.21, "onset_above_band_gap_eV": 0.22, "onset_of_direct_absorption_at_10_per_μm_eV": 5.07, "direct_absorption_at_589_nm_per_μm": 0, "efficiency_of_an_ideal_solar_cell_0.5_μm_thick_by_direct_absorption_percent": 3.0}, "ground_state": {"method": "r²SCAN+U", "program": "dft", "energy_above_hull_meV_per_atom": 113, "magnetic_order": "antiferromagnetic"}, "notes_on_the_results": {"notes": ["Every transition is moved up by 1.01 eV, which makes the least direct gap 2.98 eV, as in HSE06. That is also its band gap.", "The transition across r²SCAN+U's least direct gap is weak: its Kane energy 2|p|²/m is 0.50 eV, as a mean over polarisations (0.00 across c and 1.5 along c). The first transition at that point whose mean Kane energy is 1 eV or more lies 0.65 eV higher.", "Some polarisation reaches 1 per μm at 3.01 eV, and at 3.64 eV all of them do, a spread of 0.64 eV. By axis, it is first reached at 3.63 eV across c and 3.01 eV along c.", "Up to 10 eV, the mean ε₂, smoothed by 0.1 eV, has a peak of 3.0 at 9.5 eV.", "Sunlight (AM1.5G) offers 1.9 mA/cm² above the band gap of 2.98 eV, of which a film 500 nm thick on a mirror, with no reflection at its front, absorbs 1.2. With only the radiative loss of a perfect absorber with that gap, a film's efficiency would be 3.0%.", "The order of its spins splits polarisations that the given structure makes alike, so the spread of the onsets is unsure, and the birefringence may owe something to that order.", "The remaining notes are on the crystal's structure and ground state.", "The crystal lies 113 meV per atom above another structure of this formula, one built by analogy with a form of CoGa₂O₄, in space group Fd-3m."]}, "run_times": {"this_property": ["HSE06 single point with band energies (14 atoms, 60 k-points, bands at 7 k-points, spin-polarised): 57 s on 16 vCPUs (AMD EPYC).", "r²SCAN+U single point with independent-particle optics (14 atoms, 256 k-points, 117 bands, k·p interpolation between the k-points, spin-polarised): 2.0 min on 16 vCPUs (AMD EPYC).", "r²SCAN+U single point with independent-particle optics (14 atoms, 256 k-points, 1 k-point for the optics, 31 empty bands, spin-polarised): 62 s on 16 vCPUs (AMD EPYC).", "Together these used 63 vCPU-minutes."]}}